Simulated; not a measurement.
{"formula": "Pd2In", "space_group": "C2/m", "property": "electric field gradients and quadrupole couplings", "method": {"name": "r²SCAN", "program": "our DFT code", "known_error": "In our tests on 74 crystals, 83 quadrupole couplings of various elements lay typically 10% from the measured ones, and within 25% four times in five, though small ones can be far off."}, "notes": ["The gradients are for atoms at rest. Vzz is the tensor's principal value of largest size. A coupling is the size of eQVzz/h, for the isotope's tabulated quadrupole moment Q (Stone, IAEA, INDC(NDS)-0833, 2021). A site's number counts its element's sites in the structure's order.", "Spin–orbit coupling is left out, which can move the gradients at and beside In. In our tests it moved some heavy elements' by next to nothing, and Bi's in Bi₂Se₃ by over half."], "caution": "Some of these results are doubtful; see the notes after them.", "values": {"sites": {"Pd1": {"Vzz_1e21_V_per_m2": -4.46, "asymmetry": 0.87, "isotope": "105Pd", "quadrupole_coupling_size_MHz": 71.2, "highest_NQR_line_MHz": 19.2}, "Pd2": {"Vzz_1e21_V_per_m2": -7.18, "asymmetry": 0.87, "isotope": "105Pd", "quadrupole_coupling_size_MHz": 115, "highest_NQR_line_MHz": 31.0}, "Pd3": {"Vzz_1e21_V_per_m2": 4.55, "asymmetry": 0.07, "isotope": "105Pd", "quadrupole_coupling_size_MHz": 72.6, "highest_NQR_line_MHz": 21.7}, "In": {"Vzz_1e21_V_per_m2": 5.62, "asymmetry": 0.42, "Vzz_axis": "at 89° to its shortest bond (to Pd)", "isotope": "115In", "quadrupole_coupling_size_MHz": 105, "highest_NQR_line_MHz": 17.3}}}, "structure": {"cell": {"a": 8.681, "b": 4.125, "c": 5.672, "beta": 102.99}, "sites": [["Pd", "2a", 0, 0, 0], ["Pd", "2c", 0, 0, 0.5], ["Pd", "4i", 0.3278, 0, 0.1848], ["In", "4i", 0.3467, 0, 0.6982]], "relaxed_in": "r²SCAN", "starting_structure": "a calculated one from the Alexandria database"}, "ground_state": {"method": "r²SCAN", "program": "our DFT code", "energy_above_hull_meV_per_atom": 0, "magnetic_order": "none"}, "notes_on_the_results": {"notes": ["By Löwdin's projections, In's p orbital along the axis of Vzz holds 0.64 electrons, and the two across it 0.71 each on average. These counts move charge from anions to cations, so they compare only between sites with like neighbours, and to about 0.03 electron. In our tests an imbalance of under 0.2 electron followed the gradient poorly.", "The gradient at Pd1, Pd2 and Pd3 is what is left of large parts that cancel. In our repeats of gradients over 0.3 × 10²¹ V/m² that passed our other checks, our DFT code's and VASP's sizes differed by over a quarter at 3 of 36 sites of Pd and 12 of 55 of Pt.", "At Pd1, Pd2 and Pd3, a coarser mesh of k-points may change the gradient by up to a quarter, or by 0.04 × 10²¹ V/m² where it is small.", "Where the asymmetry is near 1, Vzz's sign and axis say little."]}, "run_times": {"this_property": ["Our DFT code, r²SCAN single point with electric field gradients, 2 runs (6 atoms): 16 s (1,944 k-points) and 27 s (3,840 k-points) on 16 vCPUs (AMD EPYC).", "Our DFT code, r²SCAN single point (6 atoms, 972 k-points): 38 s on 4 vCPUs (AMD EPYC).", "Together these used 14 vCPU-minutes."]}}